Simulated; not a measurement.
{"formula": "Rb2UBrCl6", "space_group": "P1", "property": "Bader charges", "method": {"name": "r²SCAN+U (U = 1 eV on uranium), with Bader's analysis of the density", "program": "our DFT code", "known_error": "In our tests on over 100 crystals, our DFT code's and VASP's mean charges of an element differed by 0.01 e in the median, and by about 0.3 e at most, in perchlorates, where our DFT code's match a calculation with all the electrons."}, "notes": ["Sites are numbered by element in the order of the structure's list, and are given only where an element's atoms differ by 0.05 e or more.", "A Bader charge is not an oxidation state: in a salt it's usually smaller, and in an alloy it also counts how the atoms share the space.", "Our own script averages the atoms' charges, and gives any maximum of the density on a bond between two like atoms of a non-metal or metalloid to those atoms.", "The values leave out spin–orbit coupling.", "The remaining notes are on the crystal's structure and ground state.", "The ground state's moments on uranium are the spins alone, without the orbital moments that spin–orbit coupling brings. The real moments on uranium, and their order, may be quite different, or they may vanish.", "In our tests on UO₂, CeO₂ and CeF₃, the gap in r²SCAN+U was about 1 to 3 eV too narrow (against the measured gaps in Chen and Kaltsoyannis, J. Phys. Chem. C 126, 11426, 2022; Lukens et al., Chemical Science, 2023; and Itoh et al., Journal of Luminescence, 2009).", "With spin–orbit coupling a gap in r²SCAN+U is usually too narrow, so it needn't be nearer the real one than the gap without.", "r²SCAN+U can choose the wrong magnetic order, or give one to a crystal that really has none."], "caution": "The crystal's structure or ground state is in some doubt; see the notes after the results.", "structure": {"cell": {"a": 6.549, "b": 7.219, "c": 9.143, "alpha": 107.34, "beta": 90.73, "gamma": 95.45}, "sites": [["Rb", "1a", 0, 0, 0], ["Rb", "1a", 0.508, 0.829, 0.5536], ["U", "1a", 1.0512, 0.3123, 0.4996], ["Br", "1a", 0.491, 0.9455, 0.9257], ["Cl", "1a", 0.1383, 0.9664, 0.3631], ["Cl", "1a", 0.2229, 0.4282, 0.2901], ["Cl", "1a", 0.3829, 0.3898, 0.6554], ["Cl", "1a", 0.7217, 0.2253, 0.3383], ["Cl", "1a", 0.8804, 0.1964, 0.709], ["Cl", "1a", 0.9648, 0.6611, 0.6271]], "relaxed_in": "r²SCAN+U (U = 1 eV on uranium)", "starting_structure": "a calculated one from the Alexandria database"}, "values": {"mean_charges_e": {"Rb": 0.89, "U": 2.53, "Br": -0.81, "Cl": -0.58}, "charges_of_unlike_sites_e": {"Cl1": -0.61, "Cl2": -0.58, "Cl3": -0.54, "Cl4": -0.55, "Cl5": -0.59, "Cl6": -0.61}, "mean_basin_volumes_Å3": {"Rb": 29.5, "U": 17.3, "Br": 49.5, "Cl": 34.2}}, "ground_state": {"method": "r²SCAN+U", "program": "our DFT code", "energy_above_hull_meV_per_atom": 58, "magnetic_order": "ferromagnetic", "kind_of_order_is_decided_in_this_method": false}, "notes_on_the_results": {"notes": ["The basins leave out 19% of the cell, where the density is under 0.001 electrons per bohr³.", "The remaining notes are on the crystal's structure and ground state.", "The crystal's relaxation moved far from the starting structure.", "The magnetic order is undecided, since the lowest states are too close to rank with confidence.", "The gap depends on the order: in r²SCAN+U and on the same k-points, another state, with opposed spins and no net moment, has a gap that is 0.06 eV wider."]}, "run_times": {"this_property": ["Our DFT code, r²SCAN+U single point with Bader charges (10 atoms, 96 k-points, spin-polarised): 91 s on 16 vCPUs (Intel Xeon)."]}}